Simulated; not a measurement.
{"formula": "CaB6", "space_group": "Pm-3m", "property": "relaxed structure and ground state", "method": {"name": "SCAN", "program": "VASP 6.6.1", "in_general": "The crystal is relaxed with density functional theory in VASP, a plane-wave PAW code, using SCAN, a meta-GGA functional, with spin. DFT starts from a learned potential's guess (PET-MAD or PET-OMat) where that lies near the starting structure, and from the starting structure too where the guess goes far. A few collinear magnetic orders are tried wherever a moment survives, and the relaxation keeps the starting symmetry unless such an order lowers it. All this is at 0 K, for perfectly ordered crystals, without zero-point energy, spin–orbit coupling, a Hubbard U or long-range dispersion forces. VASP gives the energies, forces and stresses, and our own optimiser moves the atoms and the cell, with the stress corrected for the finite cutoff."}, "structure": {"cell": {"a": 4.127}, "sites": [["Ca", "1a", 0, 0, 0], ["B", "6f", 0.2016, 0.5, 0.5]], "relaxed_in": "SCAN", "starting_structure": "a measured one from the Crystallography Open Database", "before_relaxation": {"space_group": "Pm-3m", "cell": {"a": 4.15}, "sites": [["Ca", "1a", 0, 0, 0], ["B", "6f", 0.2, 0.5, 0.5]]}}, "values": {"volume_Å3_per_atom": 10.04, "density_g_per_cm3": 2.48, "formation_energy_eV_per_atom": -0.457, "band_gap_eV": 0.0, "magnetic_order": "none"}, "measured": ["Measured at an unlisted temperature: a = 4.150 Å (Zeitschrift für Physikalische Chemie, Abteilung B: Chemie der Elementarprozesse, Aufbau der Materie 19, 314, 1932; COD 1010302). Cells that old were often given in kX units, and so may be 0.2% too short. The relaxed volume is 1.6% smaller. In the measured cell, the relaxed fractional coordinates put every atom within 0.01 Å of its measured place."], "notes_on_the_results": {"notes": ["Relaxed CaB₆: space group Pm-3m, 7 atoms in the primitive cell, 10.04 Å³ per atom, 2.48 g/cm³", "Neighbours: Ca has 24 B at 3.03 Å. B has 5 B (1 at 1.66 and 4 at 1.74 Å) and 4 Ca at 3.03 Å.", "Formation energy: −0.457 eV per atom, from fcc Ca (space group Fm-3m) and α-rhombohedral B (space group R-3m).", "Magnetism: no moments survive from a start with parallel spins.", "Band gap (SCAN): none, or under 0.05 eV, as the valence and conduction bands touch or nearly do. The density of states at the Fermi level, averaged over about 0.1 eV, is under 0.02 per eV per atom."]}, "run_times": {"this_calculation": ["VASP, SCAN single point, 2 runs (7 atoms): 29 s (686 k-points) and 31 s (5×5×5 k-mesh, spin-polarised, light settings) on 4 vCPUs (AMD EPYC).", "The learned potential PET-OMat, finite-difference Hessian to precondition DFT's relaxation, 2 runs (7 atoms): 10 s each on 4 vCPUs.", "VASP, SCAN relaxation, 2 runs (7 atoms, 3 steps): 50 s (7×7×7 k-mesh) and 54 s (128 k-points) on 4 vCPUs (AMD EPYC).", "VASP, SCAN single point with band energies (7 atoms, 686 k-points, bands at 305 k-points): 2.8 min on 4 vCPUs (AMD EPYC).", "Together these used 23 vCPU-minutes."]}}